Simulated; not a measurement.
{"formula": "MnPt2Cu", "space_group": "P4/mmm", "property": "magnetic ground state among collinear orders", "method": {"name": "r²SCAN", "program": "dft", "known_error": "On metals of V to Ni other than oxides and halides in our tests, it told rightly whether a magnet has a net moment or is an antiferromagnet in 82 of 96, made strong magnets' net moments 14% too large on average, and gave moments to 13 of 22 that have no magnetic order. Its competing phases and elements may have used any of our builds. Put on one zero, their energies agreed within 0.13 meV per atom in nine of ten, but about one magnetic run in fifty ended in another state."}, "notes": ["The moments are spins alone, and a site's is that within a sphere whose radius is about 0.4 of its atom's shortest bond.", "The values with spin–orbit coupling rest on a further run, with no atom moved and the spins started along c. All the others leave it out.", "Plain r²SCAN's moments in the antiferromagnetic metals that we tested were about right where the measured ones are large, but 1 to 2 μB too high where those are about 2 μB or less. Plain r²SCAN also gives moments, small or large, to many metals that have no magnetic order."], "caution": "Some of these results are doubtful; see the notes after them.", "structure": {"cell": {"a": 2.801, "c": 7.168}, "sites": [["Mn", "1a", 0, 0, 0], ["Pt", "2h", 0.5, 0.5, 0.2559], ["Cu", "1b", 0, 0, 0.5]], "relaxed_in": "r²SCAN", "starting_structure": "a calculated one from the Alexandria database"}, "values": {"magnetic_order": "antiferromagnetic", "kind_of_order_is_decided_in_this_method": true, "net_moment_μB_per_formula_unit": 0.0, "site_moments_μB": {"Mn": [3.98, -3.98], "Cu": [0.05, -0.05, 0.0]}, "with_spin_orbit": {"sizes_of_spin_moments_μB": {"Mn": 3.96}}, "without_it_on_the_same_k_points": {"sizes_of_spin_moments_μB": {"Mn": 3.98}}, "list_of_orders": [{"order": "spins opposed in all of the Mn–Mn pairs at 2.81 Å and all at 7.11 Å", "energy_meV_per_magnetic_atom": -161}, {"order": "spins opposed in all of the Mn–Mn pairs at 2.81 Å and none at 7.11 Å", "energy_meV_per_magnetic_atom": -154}, {"order": "spins opposed in half of the Mn–Mn pairs at 2.81 Å and all at 7.11 Å", "energy_meV_per_magnetic_atom": -72}, {"order": "spins opposed in none of the Mn–Mn pairs at 2.81 Å and all at 7.11 Å", "energy_meV_per_magnetic_atom": -27}, {"order": "parallel spins", "energy_meV_per_magnetic_atom": 0}]}, "ground_state": {"method": "r²SCAN", "program": "dft", "energy_above_hull_meV_per_atom": 19}, "notes_on_the_results": {"notes": ["By their coarse meshes of k-points, the list's energies can be several meV off.", "The relaxed crystal is far from the starting structure.", "The crystal lies 19 meV per atom above another structure of this formula, one from OQMD in space group P4/mmm too but with its atoms arranged differently.", "Spins are opposed in all of the Mn–Mn pairs at 2.80 Å and in none at 3.96 Å.", "This is the lowest state found from 16 collinear starts and from another calculation's result. The list's distances and energies, per Mn, are from rougher runs with fewer k-points, on one structure close to the final one. The order that ends lowest has all at 2.81 Å and half at 7.11 Å opposed. With the two compared states relaxed and with the full k-points, this state lies 148 meV per Mn below parallel spins. The order that is lowest in the list ends 12.3 meV per Mn above this one.", "The search for the ground state also went on from the structure and moments of another calculation of this crystal, which had ended lower than its usual starts, and whose times aren't counted here. That calculation began from its own structure, in space group P4/mmm, which may have been a measured one.", "The pattern of the opposed spins is in doubt."]}}